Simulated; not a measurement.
{"formula": "HfSb", "space_group": "P2_13", "property": "vacancy", "of": {"defect": "Sb vacancy", "charge": 0}, "method": {"name": "r²SCAN supercell, relaxed in a fixed cell", "program": "dft", "known_error": "In 25 pure metals the vacancy's energy was 0.3 eV from the measured one on average and up to 1.1 eV off; no alloy or metallic compound was checked, and of magnetic compounds only two oxides, whose O vacancies were 0.3 and 0.9 eV too high."}, "notes": ["It is in a supercell of 48 atoms that repeats every 9.7 Å.", "Its cell was run without spin, so no moment was looked for.", "In the compound the chemical potential of Sb is at most its element's, and wherever it is lower, the vacancy costs less by as much.", "The values leave out spin–orbit coupling.", "The remaining notes are on the crystal's structure and ground state.", "A real form can lie above another if it is made at high pressure or temperature. DFT can also misrank two forms, as r²SCAN puts rutile above anatase, and hcp Co above bcc."], "caution": "Some of these results are doubtful; see the notes after them.", "structure": {"cell": {"a": 5.611}, "sites": [["Hf", "4a", 0.1061, 0.1061, 0.1061], ["Sb", "4a", 0.4068, 0.4068, 0.4068]], "relaxed_in": "r²SCAN", "starting_structure": "a calculated one from the Materials Project"}, "values": {"formation_energy_with_its_atom_put_in_its_element_eV": 2.79, "the_same_with_no_atom_moved_eV": 3.18, "element_as": "rhombohedral Sb (space group R-3m)", "change_of_net_moment_muB": null}, "ground_state": {"method": "r²SCAN", "program": "dft", "energy_above_hull_meV_per_atom": 12, "magnetic_order": "none"}, "notes_on_the_results": {"notes": ["The energy with no atom moved is rough, since it adds the gain by relaxing as found on the relaxation's coarser k-points.", "Relaxing moves the nearest atoms: 7 Hf by between 0.03 Å inwards and 0.08 Å outwards; 6 Sb by 0.13 Å inwards on average.", "The final run's finer k-points raised the vacancy's energy by 0.09 eV, which is included. A learned potential (PET-OMat) gave DFT its first guess, and found no other low minimum by pushing the atoms around this vacancy.", "The remaining notes are on the crystal's structure and ground state.", "The crystal lies 12 meV per atom above another structure of this formula, one from the Materials Project in space group Cmcm."]}, "run_times": {"this_property": ["The learned potential PET-OMat, relaxations of a supercell with a vacancy (47 atoms, 1 defect position): 27 s on 16 vCPUs (AMD EPYC).", "r²SCAN relaxation in a fixed cell, 2 runs (18 k-points): 1.9 min (48 atoms, 4 steps) and 2.5 min (47 atoms, 5 steps) on 16 vCPUs.", "r²SCAN single point, 2 runs (8 atoms): 11 s (108 k-points) and 2.2 min (864 k-points) on 4 vCPUs (Intel Xeon).", "r²SCAN single point, 2 runs (47 atoms): 89 s (18 k-points) and 6.5 min (144 k-points) on 16 vCPUs (Intel Xeon).", "Together these used 3.6 vCPU-hours.", "Its runs, timed or not, include those on the perfect crystal, but not any shared ones behind its element's energy."]}}